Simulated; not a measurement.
{"formula": "CsZr2(AsO4)3", "space_group": "R-3c", "property": "infrared spectrum", "method": {"name": "r²SCAN, from the harmonic vibrations at Γ and the Born charges", "program": "dft", "known_error": "In our tests of r²SCAN on 200 measured infrared and Raman lines of 41 crystals, half of the frequencies were within 1.6% and nine in ten within 7%, soft ones worst, but no intensity was compared with a measurement."}, "notes": ["By symmetry, the optical modes are 8A1g + 17Eg, seen in Raman spectra alone; 9A2u + 18Eu, seen in infrared spectra alone; and 9A1u + 9A2g, seen in neither.", "Only a few kinds of bond are examined in naming a mode's motion, so it may also stretch others.", "The lines are at their harmonic, transverse frequencies. Stability away from Γ wasn't calculated. Intensities are areas, averaged over directions and for a mole of the formula as it's written. A relative one has the largest as 100, and is null where symmetry forbids the line. Brackets give the direction of the field that is absorbed. Only the main shares of the kinetic energy are given.", "The remaining notes are on the crystal's structure and ground state.", "The gap in r²SCAN is typically 20 to 30% too narrow, by our tests."], "structure": {"cell": {"a": 8.919, "c": 25.865}, "sites": [["Cs", "6b", 0, 0, 0], ["Zr", "12c", 0, 0, 0.1513], ["As", "18e", 0.2765, 0, 0.25], ["O", "36f", 0.0314, 0.1998, 0.8966], ["O", "36f", 0.0738, 0.2135, 0.1997]], "relaxed_in": "r²SCAN", "starting_structure": "a calculated one from the Materials Cloud three-dimensional crystals database, as copied in the data set Massive Atomic Diversity"}, "values": {"infrared_active_lines": 27, "strongest_line_cm-1": 807, "its_intensity_km_per_mol": 6461, "total_intensity_km_per_mol": 18315, "highest_polar_longitudinal_frequency_cm-1": 995, "lines": [{"frequency_cm-1": 37, "symmetry": "Eu (⊥ c)", "relative_intensity": 0, "raman_active": false, "kinetic_energy": "Cs 96%"}, {"frequency_cm-1": 44, "symmetry": "A2g", "relative_intensity": null, "raman_active": false, "kinetic_energy": "O 94%", "motion": "turns AsO₄ groups"}, {"frequency_cm-1": 45, "symmetry": "Eu (⊥ c)", "relative_intensity": 0, "raman_active": false, "kinetic_energy": "Cs 83%"}, {"frequency_cm-1": 72, "symmetry": "Eg", "relative_intensity": null, "raman_active": true, "kinetic_energy": "O 74%, As 25%"}, {"frequency_cm-1": 85, "symmetry": "A1u", "relative_intensity": null, "raman_active": false, "kinetic_energy": "Cs 93%"}, {"frequency_cm-1": 99, "symmetry": "A2u (∥ c)", "relative_intensity": 0, "raman_active": false, "kinetic_energy": "Cs 77%"}, {"frequency_cm-1": 102, "symmetry": "Eu (⊥ c)", "relative_intensity": 0, "raman_active": false, "kinetic_energy": "O 73%, As 18%", "motion": "turns AsO₄ groups"}, {"frequency_cm-1": 108, "symmetry": "Eg", "relative_intensity": null, "raman_active": true, "kinetic_energy": "O 75%, As 19%", "motion": "turns AsO₄ groups"}, {"frequency_cm-1": 110, "symmetry": "A1g", "relative_intensity": null, "raman_active": true, "kinetic_energy": "As 42%, Zr 37%, O 21%", "motion": "shifts AsO₄ groups"}, {"frequency_cm-1": 113, "symmetry": "A2u (∥ c)", "relative_intensity": 0, "raman_active": false, "kinetic_energy": "O 76%, As 23%"}, {"frequency_cm-1": 114, "symmetry": "Eg", "relative_intensity": null, "raman_active": true, "kinetic_energy": "Zr 53%, As 28%, O 20%"}, {"frequency_cm-1": 126, "symmetry": "Eu (⊥ c)", "relative_intensity": 1, "raman_active": false, "kinetic_energy": "As 39%, O 36%, Zr 23%"}, {"frequency_cm-1": 129, "symmetry": "A2g", "relative_intensity": null, "raman_active": false, "kinetic_energy": "As 55%, O 27%, Zr 19%", "motion": "shifts AsO₄ groups"}, {"frequency_cm-1": 132, "symmetry": "A2u (∥ c)", "relative_intensity": 0, "raman_active": false, "kinetic_energy": "O 71%, As 23%"}, {"frequency_cm-1": 132, "symmetry": "A1g", "relative_intensity": null, "raman_active": true, "kinetic_energy": "O 81%", "motion": "turns AsO₄ groups"}, {"frequency_cm-1": 140, "symmetry": "Eg", "relative_intensity": null, "raman_active": true, "kinetic_energy": "O 63%, As 35%", "motion": "shifts AsO₄ groups"}, {"frequency_cm-1": 146, "symmetry": "A1u", "relative_intensity": null, "raman_active": false, "kinetic_energy": "O 64%, As 31%"}, {"frequency_cm-1": 152, "symmetry": "Eg", "relative_intensity": null, "raman_active": true, "kinetic_energy": "O 64%, Zr 23%"}, {"frequency_cm-1": 167, "symmetry": "A2g", "relative_intensity": null, "raman_active": false, "kinetic_energy": "O 72%"}, {"frequency_cm-1": 187, "symmetry": "Eu (⊥ c)", "relative_intensity": 0, "raman_active": false, "kinetic_energy": "O 92%", "motion": "turns AsO₄ groups"}, {"frequency_cm-1": 192, "symmetry": "Eu (⊥ c)", "relative_intensity": 7, "raman_active": false, "kinetic_energy": "O 72%, Zr 21%", "motion": "turns AsO₄ groups"}, {"frequency_cm-1": 221, "symmetry": "A2g", "relative_intensity": null, "raman_active": false, "kinetic_energy": "Zr 48%, O 35%, As 17%"}, {"frequency_cm-1": 222, "symmetry": "Eu (⊥ c)", "relative_intensity": 1, "raman_active": false, "kinetic_energy": "Zr 57%, O 39%"}, {"frequency_cm-1": 224, "symmetry": "A2u (∥ c)", "relative_intensity": 11, "raman_active": false, "kinetic_energy": "O 69%, Zr 29%"}, {"frequency_cm-1": 227, "symmetry": "A1u", "relative_intensity": null, "raman_active": false, "kinetic_energy": "O 65%, Zr 31%"}, {"frequency_cm-1": 233, "symmetry": "Eg", "relative_intensity": null, "raman_active": true, "kinetic_energy": "O 48%, Zr 46%"}, {"frequency_cm-1": 239, "symmetry": "Eu (⊥ c)", "relative_intensity": 0, "raman_active": false, "kinetic_energy": "O 79%, As 21%"}, {"frequency_cm-1": 244, "symmetry": "A1g", "relative_intensity": null, "raman_active": true, "kinetic_energy": "O 77%, Zr 23%"}, {"frequency_cm-1": 250, "symmetry": "A1u", "relative_intensity": null, "raman_active": false, "kinetic_energy": "O 61%, Zr 34%"}, {"frequency_cm-1": 254, "symmetry": "Eg", "relative_intensity": null, "raman_active": true, "kinetic_energy": "O 85%"}, {"frequency_cm-1": 277, "symmetry": "Eu (⊥ c)", "relative_intensity": 38, "raman_active": false, "kinetic_energy": "O 76%, Zr 22%"}, {"frequency_cm-1": 280, "symmetry": "A2u (∥ c)", "relative_intensity": 26, "raman_active": false, "kinetic_energy": "O 87%"}, {"frequency_cm-1": 280, "symmetry": "Eg", "relative_intensity": null, "raman_active": true, "kinetic_energy": "O 66%, Zr 23%"}, {"frequency_cm-1": 286, "symmetry": "Eu (⊥ c)", "relative_intensity": 0, "raman_active": false, "kinetic_energy": "O 87%", "motion": "bends AsO₄ groups"}, {"frequency_cm-1": 306, "symmetry": "Eg", "relative_intensity": null, "raman_active": true, "kinetic_energy": "O 80%", "motion": "bends AsO₄ groups"}, {"frequency_cm-1": 316, "symmetry": "A2g", "relative_intensity": null, "raman_active": false, "kinetic_energy": "O 60%, As 36%"}, {"frequency_cm-1": 340, "symmetry": "A1g", "relative_intensity": null, "raman_active": true, "kinetic_energy": "O 98%", "motion": "bends AsO₄ groups"}, {"frequency_cm-1": 349, "symmetry": "Eu (⊥ c)", "relative_intensity": 2, "raman_active": false, "kinetic_energy": "O 70%, As 27%", "motion": "bends AsO₄ groups"}, {"frequency_cm-1": 349, "symmetry": "A1u", "relative_intensity": null, "raman_active": false, "kinetic_energy": "O 70%, As 17%", "motion": "bends AsO₄ groups"}, {"frequency_cm-1": 357, "symmetry": "Eg", "relative_intensity": null, "raman_active": true, "kinetic_energy": "O 65%, As 34%", "motion": "bends AsO₄ groups"}, {"frequency_cm-1": 362, "symmetry": "Eu (⊥ c)", "relative_intensity": 7, "raman_active": false, "kinetic_energy": "O 71%, As 25%", "motion": "bends AsO₄ groups"}, {"frequency_cm-1": 369, "symmetry": "Eg", "relative_intensity": null, "raman_active": true, "kinetic_energy": "O 91%", "motion": "bends AsO₄ groups"}, {"frequency_cm-1": 371, "symmetry": "A2u (∥ c)", "relative_intensity": 0, "raman_active": false, "kinetic_energy": "As 49%, Zr 26%, O 25%"}, {"frequency_cm-1": 378, "symmetry": "A1g", "relative_intensity": null, "raman_active": true, "kinetic_energy": "O 77%", "motion": "bends AsO₄ groups"}, {"frequency_cm-1": 378, "symmetry": "Eu (⊥ c)", "relative_intensity": 0, "raman_active": false, "kinetic_energy": "O 51%, As 34%, Zr 16%", "motion": "bends AsO₄ groups"}, {"frequency_cm-1": 383, "symmetry": "A2g", "relative_intensity": null, "raman_active": false, "kinetic_energy": "O 76%, As 23%", "motion": "bends AsO₄ groups"}, {"frequency_cm-1": 384, "symmetry": "A1u", "relative_intensity": null, "raman_active": false, "kinetic_energy": "O 62%, As 29%", "motion": "bends AsO₄ groups"}, {"frequency_cm-1": 399, "symmetry": "A1u", "relative_intensity": null, "raman_active": false, "kinetic_energy": "O 90%", "motion": "bends AsO₄ groups"}, {"frequency_cm-1": 414, "symmetry": "Eg", "relative_intensity": null, "raman_active": true, "kinetic_energy": "O 52%, As 29%, Zr 18%", "motion": "bends AsO₄ groups"}, {"frequency_cm-1": 422, "symmetry": "A1g", "relative_intensity": null, "raman_active": true, "kinetic_energy": "O 63%, As 22%", "motion": "bends AsO₄ groups"}, {"frequency_cm-1": 454, "symmetry": "A2u (∥ c)", "relative_intensity": 0, "raman_active": false, "kinetic_energy": "O 66%, As 33%", "motion": "bends AsO₄ groups"}, {"frequency_cm-1": 467, "symmetry": "Eg", "relative_intensity": null, "raman_active": true, "kinetic_energy": "O 65%, As 29%", "motion": "bends AsO₄ groups"}, {"frequency_cm-1": 477, "symmetry": "Eu (⊥ c)", "relative_intensity": 5, "raman_active": false, "kinetic_energy": "O 67%, As 25%", "motion": "bends AsO₄ groups"}, {"frequency_cm-1": 495, "symmetry": "A2g", "relative_intensity": null, "raman_active": false, "kinetic_energy": "O 67%, As 23%", "motion": "bends AsO₄ groups"}, {"frequency_cm-1": 807, "symmetry": "Eu (⊥ c)", "relative_intensity": 100, "raman_active": false, "kinetic_energy": "O 84%, As 16%", "motion": "stretches As–O antisymmetrically"}, {"frequency_cm-1": 811, "symmetry": "A1g", "relative_intensity": null, "raman_active": true, "kinetic_energy": "O 84%, As 16%", "motion": "stretches As–O antisymmetrically"}, {"frequency_cm-1": 815, "symmetry": "Eg", "relative_intensity": null, "raman_active": true, "kinetic_energy": "O 84%, As 16%", "motion": "stretches As–O antisymmetrically"}, {"frequency_cm-1": 824, "symmetry": "Eu (⊥ c)", "relative_intensity": 23, "raman_active": false, "kinetic_energy": "O 85%", "motion": "stretches As–O antisymmetrically"}, {"frequency_cm-1": 825, "symmetry": "A2u (∥ c)", "relative_intensity": 59, "raman_active": false, "kinetic_energy": "O 83%, As 17%", "motion": "stretches As–O antisymmetrically"}, {"frequency_cm-1": 827, "symmetry": "Eg", "relative_intensity": null, "raman_active": true, "kinetic_energy": "O 86%", "motion": "stretches As–O antisymmetrically"}, {"frequency_cm-1": 833, "symmetry": "A2g", "relative_intensity": null, "raman_active": false, "kinetic_energy": "O 83%, As 17%", "motion": "stretches As–O antisymmetrically"}, {"frequency_cm-1": 844, "symmetry": "Eg", "relative_intensity": null, "raman_active": true, "kinetic_energy": "O 84%, As 16%", "motion": "stretches As–O antisymmetrically"}, {"frequency_cm-1": 844, "symmetry": "Eu (⊥ c)", "relative_intensity": 0, "raman_active": false, "kinetic_energy": "O 84%, As 16%", "motion": "stretches As–O antisymmetrically"}, {"frequency_cm-1": 930, "symmetry": "A1u", "relative_intensity": null, "raman_active": false, "kinetic_energy": "O 96%", "motion": "stretches As–O symmetrically"}, {"frequency_cm-1": 931, "symmetry": "Eg", "relative_intensity": null, "raman_active": true, "kinetic_energy": "O 98%", "motion": "stretches As–O symmetrically"}, {"frequency_cm-1": 933, "symmetry": "Eu (⊥ c)", "relative_intensity": 0, "raman_active": false, "kinetic_energy": "O 99%", "motion": "stretches As–O symmetrically"}, {"frequency_cm-1": 967, "symmetry": "A1g", "relative_intensity": null, "raman_active": true, "kinetic_energy": "O 100%", "motion": "stretches As–O symmetrically"}, {"frequency_cm-1": 992, "symmetry": "A2u (∥ c)", "relative_intensity": 0, "raman_active": false, "kinetic_energy": "O 88%", "motion": "stretches As–O antisymmetrically"}, {"frequency_cm-1": 996, "symmetry": "A1u", "relative_intensity": null, "raman_active": false, "kinetic_energy": "O 88%", "motion": "stretches As–O antisymmetrically"}, {"frequency_cm-1": 1005, "symmetry": "A2g", "relative_intensity": null, "raman_active": false, "kinetic_energy": "O 86%", "motion": "stretches As–O antisymmetrically"}]}, "ground_state": {"method": "r²SCAN", "program": "dft", "energy_above_hull_meV_per_atom": 0, "magnetic_order": "none"}, "notes_on_the_results": {"notes": ["The Born charges, as means over directions and each element's atoms, are 1.35 for Cs, 5.84 for Zr, 4.19 for As and −2.14 for O. A line's dipole needn't follow from the mean Born charges, since their principal values run from −4.33 to −1.08 for O."]}, "run_times": {"this_property": ["r²SCAN DFPT Γ-point phonons, permittivity and Born charges with their ground state (36 atoms, 16 k-points, further k-points of its own for the field's response): 98 s on 16 vCPUs (AMD EPYC)."]}}